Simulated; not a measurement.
{"formula": "Ca2InOsO6", "space_group": "P2_1/c", "property": "band gap", "method": {"name": "HSE06, without phonons or spin–orbit coupling", "program": "dft", "known_error": "In our one test on a magnet of a 4d or 5d metal HSE06's gap was about 2 eV wider than the measured one, and in 44 magnetic insulators of 3d metals it missed by 0.7 eV on average."}, "notes": ["Whether the gap is direct is judged in the zone of the magnetic cell, which is twice as large as the crystal's primitive cell and folds its bands.", "Spin–orbit coupling, which is left out, may change this gap.", "The remaining notes are on the crystal's structure and ground state.", "The magnetic orders were compared without spin–orbit coupling, which is strong on Os, and can change which is lowest.", "r²SCAN can choose the wrong magnetic order, or give one to a crystal that really has none."], "caution": "The crystal's structure or ground state is in some doubt; see the notes after the results.", "structure": {"cell": {"a": 5.476, "b": 5.691, "c": 9.564, "beta": 124.81}, "sites": [["Ca", "4e", 0.2646, 0.0584, 0.7487], ["In", "2a", 0, 0, 0], ["Os", "2d", 0.5, 0, 0.5], ["O", "4e", 0.1559, 0.0402, 0.2623], ["O", "4e", 0.2607, 0.6887, 0.0523], ["O", "4e", 0.376, 0.2128, 0.0588]], "relaxed_in": "r²SCAN", "starting_structure": "a calculated one from the Materials Project"}, "values": {"band_gap_eV": 2.36, "gap_type": "indirect", "least_direct_gap_eV": 2.42, "band_gap_with_spin_orbit_eV": null}, "ground_state": {"method": "r²SCAN", "program": "dft", "energy_above_hull_meV_per_atom": 0, "band_gap_eV": 1.17, "band_gap_with_spin_orbit_eV": 1.05, "magnetic_order": "antiferromagnetic"}, "notes_on_the_results": {"notes": ["HSE06 with spin–orbit coupling isn't set up here for magnets. The change that the coupling makes in r²SCAN would leave a gap of 2.25 eV, but what it does to this partly filled shell there needn't hold in HSE06.", "The remaining notes are on the crystal's structure and ground state.", "The ground state's band edges weren't searched for again with spin–orbit coupling, so its gap with that may be too wide."]}, "run_times": {"this_property": ["HSE06 single point (40 atoms, 16 k-points, spin-polarised): 57 s on 32 vCPUs (Intel Xeon)."]}}